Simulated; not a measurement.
{"formula": "Co5RhO8", "space_group": "R-3m", "property": "altermagnetism and spin splitting", "method": {"name": "r²SCAN+U (U = 2.3 eV on Co)", "program": "dft", "known_error": "Its classing of a given order agreed with a second analysis for all 137 antiferromagnets in our tests, so it is as sure as the calculated order and structure."}, "notes": ["The remaining notes are on the crystal's structure and ground state.", "In our tests on oxides, the gap in r²SCAN with a U missed measured ones by 0.5 eV on average, and was about as often too wide as too narrow.", "r²SCAN+U can choose the wrong magnetic order, or give one to a crystal that really has none."], "structure": {"cell": {"a": 5.742, "c": 14.481}, "sites": [["Co", "6c", 0, 0, 0.3736], ["Co", "9d", 0.5, 0, 0.5], ["Rh", "3a", 0, 0, 0], ["O", "6c", 0, 0, 0.2366], ["O", "18h", 0.152, 0.848, 0.0929]], "relaxed_in": "r²SCAN+U (U = 2.3 eV on Co)", "starting_structure": "a guess, made by putting other elements into another crystal's structure, and relaxing or resizing it with learned potentials"}, "values": {"is_altermagnet": false, "largest_spin_moment_within_a_sphere_μB": 2.46}, "ground_state": {"method": "r²SCAN+U", "program": "dft", "energy_above_hull_meV_per_atom": 3, "magnetic_order": "antiferromagnetic"}, "notes_on_the_results": {"notes": ["In the calculated order, spins are opposed in all of the Co1–Co1 pairs at 3.51 Å and in none at 3.66 Å. An element's sites are numbered as they come in the structure. The real crystal's pattern can be another.", "It isn't an altermagnet, since a translation takes one spin's atoms to the other's, which makes the two spins' bands the same at every k-point. None of the orders that were searched is one."]}}